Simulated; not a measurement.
{"formula": "Na4NdSm3Se8", "space_group": "R-3m", "property": "band gap", "method": {"name": "HSE06, without phonons or spin–orbit coupling", "program": "our DFT code", "known_error": "In our tests on six semiconductors with 4f electrons in the core, HSE06's gap was narrower than the measured one, mostly an edge of absorption, by 0.35 eV on average and by up to 0.6."}, "notes": ["Whether the gap is direct is left open, since the calculated cell is nearly 4 copies of a smaller one, whose bands it folds together.", "Real 4f levels can lie within the gap, and absorb light below it.", "The remaining notes are on the crystal's structure and ground state.", "Nd and Sm are calculated as trivalent, with their 4f electrons held in the core, so those moments and levels are left out. Their PAW files are pslibrary's, regenerated with an added f projector that was set by agreement with VASP.", "Sm's empty 4f level may really lie below the conduction band, and narrow the gap."], "structure": {"cell": {"a": 8.408, "c": 20.63}, "sites": [["Na", "3a", 0, 0, 0], ["Na", "9e", 0.5, 0, 0], ["Nd", "3b", 0, 0, 0.5], ["Sm", "9d", 0.5, 0, 0.5], ["Se", "6c", 0, 0, 0.2457], ["Se", "18h", 0.1652, 0.8348, 0.0871]], "relaxed_in": "r²SCAN+rVV10", "starting_structure": "a calculated one from the Alexandria database"}, "values": {"band_gap_eV": 2.53, "gap_type": null, "least_direct_gap_eV": null}, "ground_state": {"method": "r²SCAN+rVV10", "program": "our DFT code", "energy_above_hull_meV_per_atom": 1, "band_gap_eV": 2.08, "magnetic_order_without_4f_moments": "none"}, "run_times": {"this_property": ["Our DFT code, HSE06 single point with band energies (16 atoms, 3×3×3 k-mesh, bands at 3 k-points): 2.7 min on 16 vCPUs (Intel Xeon)."]}}